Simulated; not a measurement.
{"formula": "Hf6RuAs2", "space_group": "P-62m", "property": "relaxed structure and formation energy", "method": {"name": "r²SCAN", "program": "dft", "known_error": "On compounds other than oxides and halides in our tests, it missed measured formation enthalpies by 0.06 eV per atom and volumes by 1.6% on average. Its competing phases and elements may have used any of our builds. Put on one zero, their energies agreed within 0.13 meV per atom in nine of ten, but about one magnetic run in fifty ended in another state."}, "notes": ["A learned potential took the relaxation's first steps, and DFT finished it. No distortion of lower symmetry was looked for, except any that an order of spins or orbitals brings, so the crystal may be unstable against one.", "The values with spin–orbit coupling rest on a further run, with no atom moved. All the others leave it out.", "The hull is built from a list of measured and predicted phases of these elements, in the same method. Most of those were relaxed by a learned potential and then loosely by DFT, which in a few left the potential's cell as it was.", "In our tests the cohesive energies of 22 transition metals missed by 0.4 eV per atom on average, and a compound carries its elements' errors in proportion.", "The states at the Fermi level are averaged over about 0.1 eV.", "A label such as Hf1 counts that element's sites, in the structure's order.", "The formation energy is relative to hcp Hf, hcp Ru and black As (not its usual form).", "Our list of phases has no other structure of this formula, so none was compared."], "structure": {"cell": {"a": 7.52, "c": 3.532}, "sites": [["Hf", "3f", 0.4101, 0, 0], ["Hf", "3g", 0.7443, 0, 0.5], ["Ru", "1a", 0, 0, 0], ["As", "2d", "1/3", "2/3", 0.5]], "relaxed_in": "r²SCAN", "before_relaxation": {"source": "a calculated one from the Alexandria database", "space_group": "P-62m", "cell": {"a": 7.564, "c": 3.526}, "sites": [["Hf", "3f", 0.4093, 0, 0], ["Hf", "3g", 0.7431, 0, 0.5], ["Ru", "1a", 0, 0, 0], ["As", "2d", "1/3", "2/3", 0.5]]}}, "values": {"formation_energy_eV_per_atom": -0.727, "energy_above_hull_meV_per_atom": 86, "cohesive_energy_eV_per_atom": 6.31, "band_gap_eV": 0.0, "states_at_fermi_level_per_eV_per_atom": 0.73, "unenhanced_sommerfeld_coefficient_mJ_per_K2_per_mol_of_atoms": 1.73, "density_g_per_cm3": 12.69, "volume_Å3_per_atom": 19.22, "magnetic_order": "none", "formation_energy_with_spin_orbit_eV_per_atom": -0.73, "band_gap_with_spin_orbit_eV": 0.0, "states_at_fermi_level_with_spin_orbit_per_eV_per_atom": 0.71, "dimensions_of_bonding": 3, "is_polar": false, "nearest_neighbours_Å": {"Hf–Ru": 2.61, "Hf–As": 2.84}, "neighbours": {"Hf1": "4 As at 2.88 Å, 8 Hf (2 at 3.07, 4 at 3.22 and 2 at 3.53 Å) and 1 Ru at 3.08 Å", "Hf2": "2 Ru at 2.61 Å, 2 As at 2.84 Å and 10 Hf at 3.07 to 3.53 Å", "Ru": "9 Hf (6 at 2.61 and 3 at 3.08 Å)", "As": "9 Hf (3 at 2.84 and 6 at 2.88 Å)"}, "shortest_distances_of_other_pairs_Å": {"Ru–Ru": 3.53}, "lowest_mixture_of_other_formulas": [{"formula": "Hf3As", "space_group": "C2/c", "share_of_atoms": 0.444, "formation_energy_eV_per_atom": -0.719, "structure_is_from": "the Materials Project"}, {"formula": "Hf2As", "space_group": "Pnnm", "share_of_atoms": 0.333, "formation_energy_eV_per_atom": -0.904, "structure_is_from": "the Materials Project"}, {"formula": "HfRu", "space_group": "Pm-3m", "share_of_atoms": 0.222, "formation_energy_eV_per_atom": -0.864, "structure_is_from": "the Materials Project"}], "energy_above_that_mixture_meV_per_atom": 86}, "notes_on_the_results": {"notes": ["Through its 4 As, Hf1 shares edges with 8 Hf, and corners with 16 Hf (Hf–As–Hf 69 to 142°). Through its 2 As, Hf2 shares edges with 2 Hf, and corners with 12 Hf (Hf–As–Hf 69 to 142°). That count leaves out Ru.", "No lower state came from starting with parallel spins."]}, "run_times": {"relaxation_and_ground_state": ["The learned potential PET-MAD, first guess at the structure, which DFT may not use (9 atoms): 19 s on 4 vCPUs (AMD EPYC).", "r²SCAN single point, 5 runs (9 atoms): from 11 s (250 k-points, light settings) to 27 s (250 k-points, spin-polarised, light settings) on 4 vCPUs (AMD EPYC), summing to 1.7 min.", "r²SCAN relaxation (9 atoms, 275 k-points, 5 steps): 42 s on 4 vCPUs (Intel Xeon).", "r²SCAN relaxation (9 atoms, 686 k-points, 5 steps): 13 s on 16 vCPUs (AMD EPYC).", "r²SCAN single point with band energies (9 atoms, 297 k-points, bands at 140 k-points): 14 s on 16 vCPUs (AMD EPYC).", "r²SCAN single point with density of states (9 atoms, 128 k-points, 1,024-point k-mesh for the density of states): 23 s on 4 vCPUs (AMD EPYC).", "r²SCAN+SOC single point with density of states (9 atoms, 128 k-points, 1,024-point k-mesh for the density of states): 25 s on 16 vCPUs (AMD EPYC).", "Together these used 26 vCPU-minutes."]}}